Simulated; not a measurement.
{"property": "core-level binding energies and their shifts (XPS)", "surface": "dried amorphous SiO₂, with strained, exposed Si and 1.4 free OH per nm²", "species": "WF6 (tungsten hexafluoride), after a reaction on the surface. It is split into F5W (bonded to the surface's O) and F (bonded to the surface's Si). Within the adsorbate 1 W–F bond opened. Within the slab 1 Si–O bond opened.", "series": ["Core levels of the products of the adsorption of compounds of W on dried amorphous SiO₂, with strained, exposed Si and 1.4 free OH per nm², changing the ligands", "Core levels of the products of the adsorption of WF6 on amorphous SiO₂, changing how the surface is ended"], "slab": "The slab was cut from a glass that the learned potential PET-MAD-S 1.6 quenched from the melt, and that r²SCAN+rVV10 relaxed to zero stress. Its lower part is held, and the cut bonds there are capped with H or OH. That potential chose which silanols to condense, and annealed the top, and r²SCAN+rVV10 then chose among several forms. Here its cell has 58 O, 29 Si, 8 H, W and 6 F in all, on 1.45 nm², which makes 0.69 of the added species per nm². This is one patch of 1.5 nm² of one glass, whose sites differ from each other and from other patches'. It has strained small rings, and hollows about 5 Å deep. Its two silanols are a vicinal pair, with no hydrogen bond. One top Si is strongly flattened, and may be unusually reactive. The clean face is metastable, as a rearranged form of a slab of 95 atoms lies about 2.4 eV lower in r²SCAN+rVV10.", "definition": "A binding energy is the energy that takes one electron out of that atom's core shell, with the other electrons relaxed and the nuclei held, as in the main line of an X-ray photoelectron spectrum (XPS). It counts from the clean face's vacuum level, with the substrate's own lines held where they are on the clean face, as spectra are aligned in practice. A measured spectrum counts from the sample's Fermi level, and so lies several eV lower, so it's the distances between the lines here, the substrate's included, that compare with one. A shift is this line less the other, so that a positive one is a higher binding energy. Its initial-state part is the change in the depth of the shell's Kohn–Sham level without a hole, and its final-state part is the rest, which is negative where the hole is better screened. Satellites, multiplets and vibrations are left out.", "method": "Plane-wave PAW DFT in VASP 6.6.1, in r²SCAN, HSE06 and PBEsol, all on that one structure, with a cutoff of 450 eV, real-space projectors, Gaussian smearing of 0.05 eV, the Γ point, and the Coulomb kernel cut off across the vacuum. The PAW files are O, Si_GW, H, W_sv_GW and F. Each energy is the difference of two self-consistent total energies, with and without the hole (ΔSCF). The hole is spherical and has no spin, and the rest of the core is frozen. The runs have no spin. The electron leaves the slab. Our own classical correction turns the thin slab, with a hole in every cell, into a thick solid with one hole. It treats the hole as a charge in a layered dielectric (after Komsa and Pasquarello, Phys. Rev. Lett. 110, 095505, 2013), whose permittivity is the slab's own answer to a field in r²SCAN. With a hole the bands' fillings are held, with few or no empty bands, so VASP's warnings of too few bands and of their order are expected. The energy is minimised until a step gains under 3 meV, or for at most 16 steps (twice, if those still gain over 30), in PBEsol from the ground state's orbitals, and then in each other functional from the last one's. That aims at the state which grows out of the ground state, though where the hole pulls an empty level down, electrons can drift into it. Charges are Bader's, from critic2, and count the hole's own. They're only a rough guide to a shift, since a hole makes its atom's basin swell, and the border between two atoms of one element moves easily. So a species' gain of Bader electrons overstates what the hole draws from the slab, most of all where its atom is bonded to the surface. A bond here is a distance within about 0.4 Å of the sum of two covalent radii.", "scale": "The calculation gives only differences, so each functional is made to match one measured line of each element, which no shift depends on: W 4f7/2 at 31.4 eV from the Fermi level in tungsten (as given by the X-Ray Data Booklet), with HSE06 made to match r²SCAN on a smaller cell of it; F 1s at 694.31 eV in HF gas (as given by Beach, 1985); Si 2p3/2 at 107.1 eV in SiH4 gas (our estimate from the 107.3 eV that Ozaki et al., 2016 give for Si 2p, which we take for the doublet's centre); O 1s at 539.9 eV in H2O gas (as given by Ozaki et al., 2016).", "known_errors": "Our lab check was on OH, water and small molecules on oxides, half of them on TiO₂. r²SCAN missed 14 measured shifts between two lines of one element in one sample by 0.30 eV on average, or 11% of their mean size (HSE06 by 0.31 eV and PBEsol by 0.29 eV), and by 1.1 at most, and had the right sign in 14 of the 14 of 0.2 eV or more. It missed 4 distances between lines of unlike elements by 0.34 eV on average, or 0.16% (HSE06 by 0.26 eV and PBEsol by 0.53 eV), and by 0.5 at most. That met our own marks. It had no case like this one, with such a species on this sort of substrate, so these values' errors may be larger. A transition metal's own line in a compound is less sure: r²SCAN missed 6 measured shifts of Ti, Cr, Fe and Co between gases by 0.45 eV on average, or 18% (HSE06 by 0.30 eV). The scale of W is set in a metallic crystal, and carries over to other materials less well. On such scales r²SCAN's binding energies of gases were off from measurements by -0.1 to +0.1 eV for Sn, -1.2 to -0.3 eV for Ti, -1.1 to -0.3 eV for Cr, +0.3 to +0.4 eV for Fe and +0.2 to +0.9 eV for Co (at most 0.3%), and no other element was tested. A distance between such a line and another element's has that error too, and shifts between like compounds should be surer. On the molecules by which we chose the PAW files, r²SCAN's shifts differed on average from those of all-electron PySCF, whose whole core relaxes, by 0.07 eV for W (1%; 4 molecules; 0.03 eV in the final-state part alone), 0.03 eV for F (3%; 8 molecules; 0.01 eV in the final-state part alone), 0.18 eV for Si (7%; 6 molecules; 0.11 eV in the final-state part alone) and 0.03 eV for O (2%; 8 molecules; 0.05 eV in the final-state part alone). In tests on a few insulators and semiconductors, a line moved by 0.03 eV on average and 0.16 at most with the holes twice as far apart, at the same coverage (21 holes, in PBEsol); by 0.03 eV on average and 0.10 at most with a thicker slab (9 holes, in PBEsol); by 0.01 eV on average and 0.08 at most with a finer k-mesh (15 holes, in PBEsol); by 0.03 eV on average and 0.13 at most with a cutoff of 600 eV and exact projectors (9 holes, in r²SCAN). Between our thin slabs of one compound, the distance of the substrate's own lines from each other varies by up to about 0.4 eV (0.7 in SrTiO₃). No shift of a surface species from a free molecule was checked against measurements, and such a one also has the error of the face's vacuum level. The lines are for this coverage, and include the field of the species in the other cells. In three PBEsol tests outside metals, a quarter of the coverage moved a line by 0.14 to 0.37 eV, or 14 to 27% of the species' change to the vacuum level. A line also depends on its structure: bonds 0.02 Å shorter moved one molecule's Hf 4f by 0.22 eV.", "substrate": {"about": "Its own lines are of a hole on one atom near the clean slab's middle, which is only 5 Å under its outermost atoms, moved by their initial-state shifts to the mean of that element's atoms there.", "binding_energy_eV": {"Si 2p3/2": {"r²SCAN": 108.81, "HSE06": 108.85, "PBEsol": 108.57}, "O 1s": {"r²SCAN": 538.17, "HSE06": 538.16, "PBEsol": 538.18}}, "standard_deviation_of_those_atoms'_levels_in_r²SCAN_eV": {"Si": 0.18, "O": 0.16}, "electronic_permittivity_in_the_slab's_middle_in_r²SCAN": 2.3, "change_of_the_vacuum_level_from_the_clean_face's_in_r²SCAN_eV": 0.38}, "lines": [{"line": "W 4f7/2", "atom": "W1", "which_is": "W in F5W, bonded to 5 F, and to O of the surface", "atoms_like_it_with_itself": 1, "bond_lengths_ang": {"F": [1.84, 1.84, 1.85, 1.86, 1.88], "surface O": [1.83]}, "height_over_the_clean_face's_outermost_heavy_atom_ang": 0.3, "doubt": "Its energy was slow to settle, probably as electrons drifted into a level that the hole pulls down. So every functional's value may include some or all of that transfer, and a measured line may be split, or lie higher. The functionals differ by over 1 eV, which is far more than usual.", "binding_energy_eV": {"r²SCAN": 43.89, "HSE06": 44.54, "PBEsol": 43.26}, "shifts": [{"from": "free WF6's W bonded to 6 F", "eV": {"r²SCAN": -1.98, "HSE06": -1.91, "PBEsol": -1.92}, "initial-state_part_in_r²SCAN_eV": -0.58, "final-state_part_in_r²SCAN_eV": -1.4}], "in_r²SCAN": {"bader_charge_without_and_with_the_hole_e": [3.37, 3.21], "species'_gain_of_bader_electrons_with_the_hole": 0.48, "correction_for_the_hole's_images_already_included_eV": 2.28}}, {"line": "F 1s", "atom": "F2", "which_is": "F, bonded to Si of the surface", "atoms_like_it_with_itself": 1, "bond_lengths_ang": {"surface Si": [1.57]}, "height_over_the_clean_face's_outermost_heavy_atom_ang": -0.1, "binding_energy_eV": {"r²SCAN": 692.64, "HSE06": 692.6, "PBEsol": 692.59}, "shifts": [{"from": "free WF6's F bonded to W", "eV": {"r²SCAN": -0.75, "HSE06": -0.85, "PBEsol": -0.75}, "initial-state_part_in_r²SCAN_eV": -1.1, "final-state_part_in_r²SCAN_eV": 0.35}], "in_r²SCAN": {"bader_charge_without_and_with_the_hole_e": [-0.83, 0.01], "species'_gain_of_bader_electrons_with_the_hole": 0.14, "correction_for_the_hole's_images_already_included_eV": 2.24}}, {"line": "F 1s", "atom": "F3", "which_is": "F in F5W, bonded to W", "atoms_like_it_with_itself": 5, "bond_lengths_ang": {"W": [1.84]}, "height_over_the_clean_face's_outermost_heavy_atom_ang": 1.7, "doubt": "Its energy was slow to settle, probably as electrons drifted into a level that the hole pulls down. So every functional's value may include some or all of that transfer, and a measured line may be split, or lie higher. ", "binding_energy_eV": {"r²SCAN": 692.02, "HSE06": 692.09, "PBEsol": 691.95}, "shifts": [{"from": "free WF6's F bonded to W", "eV": {"r²SCAN": -1.37, "HSE06": -1.36, "PBEsol": -1.39}, "initial-state_part_in_r²SCAN_eV": -0.47, "final-state_part_in_r²SCAN_eV": -0.9}], "in_r²SCAN": {"bader_charge_without_and_with_the_hole_e": [-0.58, 0.07], "species'_gain_of_bader_electrons_with_the_hole": 0.2, "range_of_the_like_atoms'_initial-state_shifts_from_this_one_eV": [-0.29, 0.24], "correction_for_the_hole's_images_already_included_eV": 2.42}}, {"line": "Si 2p3/2", "atom": "Si4", "which_is": "surface Si bonded to 3 O, and to F of the species", "atoms_like_it_with_itself": 1, "bond_lengths_ang": {"O": [1.61, 1.61, 1.62], "species F": [1.57]}, "height_over_the_clean_face's_outermost_heavy_atom_ang": -1.5, "binding_energy_eV": {"r²SCAN": 109.29, "HSE06": 109.35, "PBEsol": 109.03}, "shifts": [{"from": "the substrate's own line", "eV": {"r²SCAN": 0.48, "HSE06": 0.5, "PBEsol": 0.46}, "initial-state_part_in_r²SCAN_eV": 0.19, "final-state_part_in_r²SCAN_eV": 0.29}], "in_r²SCAN": {"bader_charge_without_and_with_the_hole_e": [3.25, 3.54], "correction_for_the_hole's_images_already_included_eV": 2.15}}, {"line": "O 1s", "atom": "O5", "which_is": "surface O bonded to Si, and to W of the species", "atoms_like_it_with_itself": 1, "bond_lengths_ang": {"Si": [1.66], "species W": [1.83]}, "height_over_the_clean_face's_outermost_heavy_atom_ang": -0.8, "binding_energy_eV": {"r²SCAN": 538.56, "HSE06": 538.62, "PBEsol": 538.52}, "shifts": [{"from": "the substrate's own line", "eV": {"r²SCAN": 0.39, "HSE06": 0.46, "PBEsol": 0.35}, "initial-state_part_in_r²SCAN_eV": 1.18, "final-state_part_in_r²SCAN_eV": -0.79}], "in_r²SCAN": {"bader_charge_without_and_with_the_hole_e": [-1.26, -0.77], "correction_for_the_hole's_images_already_included_eV": 2.27}}], "agreement_of_the_functionals": {"shifts_whose_sign_they_agree_on": 5, "shifts_whose_sign_they_disagree_on": 0, "their_mean_span": "0.07 eV, or 7% of the shifts' mean size"}, "clean_face's_top_atoms'_binding_energies_in_r²SCAN_eV": ["O bonded to H and Si, 0.3 Å deep: 538.64", "Si bonded to 4 O, 1.1 Å deep: 109.34", "O bonded to 2 Si, 1.6 Å deep: 537.91"], "structure": {"about": "In Å, with z along the outward normal. The atoms with lines are numbered, and the rest of the species and the slab's nearest atoms follow.", "cell_ang": [[12.048, 0.0, 0.0], [-0.184, 12.041, 0.0], [0.0, 0.0, 22.0]], "atoms": ["W1 0.00 0.00 0.00", "F2 3.07 3.38 -0.41", "F3 -0.82 0.75 1.47", "Si4 2.27 3.19 -1.75", "O5 -0.76 1.24 -1.11", "F 0.62 -1.33 1.13", "F -1.50 -1.09 -0.28", "F 0.85 -0.88 -1.39", "F 1.51 1.00 0.31", "O 2.83 4.29 -2.79", "O 0.73 3.60 -1.48", "O 2.51 1.68 -2.28", "Si -1.99 2.16 -1.72", "H -1.23 9.25 -0.61", "O -3.34 1.42 -1.23", "O -1.74 3.67 -1.13", "O -1.91 2.01 -3.36", "O -0.90 8.36 -0.51", "Si 2.55 4.74 -4.31", "Si 3.53 0.94 -3.33", "O 0.18 0.54 -4.03", "O 1.73 8.26 -1.12", "O 0.97 10.22 -4.37", "Si -0.49 4.67 -1.60", "O 4.49 2.10 -3.88", "O 0.15 3.17 -4.26", "H 3.80 6.59 -0.27", "O -1.59 10.15 -3.61", "Si -0.70 1.82 -4.45", "Si -0.32 9.25 -4.13", "Si 0.22 7.72 -1.46", "O 2.45 3.43 -5.26", "O 3.97 10.00 -0.88"]}, "run_times": ["the ground state of a slab in VASP, in PBEsol and then r²SCAN and then HSE06, with its answer to a field (102 atoms): 1,390 s on 16 vCPUs (AMD EPYC).", "a core hole of a slab in VASP, in PBEsol and then r²SCAN and then HSE06, 5 runs (102 atoms): 575 to 850 s each on 16 vCPUs (AMD EPYC)."]}